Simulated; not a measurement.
{"formula": "Ca(OH)Br", "space_group": "P6_3mc", "property": "refractive index and optical absorption", "method": {"name": "r²SCAN by independent particles, moved to HSE06's gap, without excitons, local fields, phonons or spin–orbit coupling", "program": "dft", "known_error": "In our tests on 54 crystals with direct gaps over 1.2 eV, it missed the refractive index measured below the gap by 3% on average, while Abbe numbers were about a quarter too high, and absorption near the edge was often only half the measured."}, "notes": ["The remaining notes are on the crystal's structure and ground state.", "The gap in r²SCAN is typically 20 to 30% too narrow, by our tests."], "caution": "Some of these results are doubtful; see the notes after them.", "structure": {"cell": {"a": 3.928, "c": 10.375}, "sites": [["Ca", "2b", "1/3", "2/3", 0], ["O", "2a", 0, 0, 0.0596], ["H", "2a", 0, 0, 0.1529], ["Br", "2b", "1/3", "2/3", 0.3094]], "relaxed_in": "r²SCAN", "starting_structure": "a calculated one from the Open Quantum Materials Database"}, "values": {"refractive_index_at_long_wavelengths": 1.75, "electronic_permittivity": 3.08, "refractive_index_at_589_nm": 1.78, "refractive_index_at_589_nm_by_polarisation": {"across c": 1.78, "along c": 1.79}, "birefringence_at_long_wavelengths": 0.017, "birefringence_at_589_nm": 0.016, "abbe_number": 41, "onset_of_direct_absorption_at_1_per_μm_eV": 5.81, "onset_above_band_gap_eV": 0.03, "onset_of_direct_absorption_at_10_per_μm_eV": 6.85, "direct_absorption_at_589_nm_per_μm": 0, "efficiency_of_an_ideal_solar_cell_0.5_μm_thick_by_direct_absorption_percent": 0.0}, "ground_state": {"method": "r²SCAN", "program": "dft", "energy_above_hull_meV_per_atom": 0, "magnetic_order": "none"}, "notes_on_the_results": {"notes": ["Every transition is moved up by 0.58 eV, which makes the least direct gap 5.78 eV, as in HSE06. That is also its band gap.", "The transition across r²SCAN's least direct gap, at Γ, is allowed: its Kane energy 2|p|²/m is 5.43 eV, as a mean over polarisations (8.1 across c and 0.00 along c). That is summed over the 2 transitions within about 0.03 eV of the lowest.", "Some polarisation reaches 1 per μm at 5.80 eV, and at 6.81 eV all of them do, a spread of 1.01 eV. By axis, it is first reached at 5.80 eV across c and 6.81 eV along c.", "Up to 13 eV, the mean ε₂, smoothed by 0.1 eV, has peaks of 6.4 at 8.4 eV and 3.6 at 10.7 eV.", "Spin–orbit coupling, which is left out, narrows the least direct gap by 0.18 eV, and may move the onsets by as much.", "The onsets share the error of HSE06's gap. In our tests on crystals other than halides to which it gave 4 to 6 eV, HSE06 missed 14 measured band gaps by 0.4 eV on average, nearly always too narrow, and 28 edges of absorption by as much, either way."]}, "run_times": {"this_property": ["HSE06 single point with band energies (8 atoms, 50 k-points, bands at 1 k-point): 10 s on 16 vCPUs (AMD EPYC).", "r²SCAN single point with independent-particle optics (8 atoms, 147 k-points, 63 bands, k·p interpolation between the k-points): 25 s on 4 vCPUs (AMD EPYC).", "r²SCAN single point with independent-particle optics (8 atoms, 147 k-points, 1 k-point for the optics, 28 empty bands): 7 s on 4 vCPUs (AMD EPYC).", "Together these used 4.8 vCPU-minutes."]}}